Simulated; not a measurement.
{"formula": "Ru2Re(NH3)10Cl10", "space_group": "C2/m", "property": "Mössbauer parameters", "of": {"nucleus": "99Ru"}, "method": {"name": "r²SCAN+rVV10", "program": "dft", "known_error": "In our tests its isomer shifts missed 11 measured ones by 0.06 mm/s on average, of a range of 1.9."}, "notes": ["The parameters are for atoms at rest. Velocities are for the γ ray of 89.4 keV. The coupling is eQVzz, for the excited level's tabulated quadrupole moment Q of +231 mb (Stone, IAEA, INDC(NDS)-0833, 2021).", "The hyperfine field rests on the calculated magnetic order, leaves out its orbital and dipolar parts, which can be as large, and isn't given as a value. In our tests on two oxides, with parallel spins, it was 0.9 and 2.9 times the measured one.", "The isomer shift is against Ru metal, from the density at the nucleus by a straight line that is fitted to the measured shifts of 11 sites. Four of those are complex ions, which we calculated in salts of our own choice. We haven't compared this nucleus's calculated couplings with measured ones.", "Spin–orbit coupling is left out, which can move the gradients at and beside Re. In our tests it moved some heavy elements' by next to nothing, and Bi's in Bi₂Se₃ by over half.", "The gradients are those of the magnetic state, whose order, uneven filling of the orbitals or slight distortion can give a site a gradient or an asymmetry that the structure's symmetry forbids.", "The gradient at Ru depends on how its open d shell is filled, which spin–orbit coupling, left out here, can change. In our tests on four salts of Fe with nearly degenerate d orbitals, the splittings were mostly 1.6 to 3 times too large.", "The remaining notes are on the crystal's structure and ground state.", "Without a U, the gap in r²SCAN+rVV10 of a compound with moments on an open d shell can be several times too narrow.", "The magnetic orders were compared without spin–orbit coupling, which is strong on Re, and can change which is lowest.", "r²SCAN+rVV10 can choose the wrong magnetic order, or give one to a crystal that really has none."], "structure": {"cell": {"a": 11.054, "b": 7.986, "c": 13.282, "beta": 99.98}, "sites": [["Ru", "4i", 0.3272, 0, 0.6976], ["Re", "2a", 0, 0, 0], ["N", "4i", 0.5029, 0, 0.7879], ["N", "8j", 0.1127, 0.3101, 0.3942], ["N", "8j", 0.2347, 0.3141, 0.2098], ["H", "4i", 0.4329, 0, 0.2599], ["H", "8j", 0.0199, 0.3984, 0.8349], ["H", "8j", 0.0205, 0.2867, 0.3805], ["H", "8j", 0.1334, 0.344, 0.4696], ["H", "8j", 0.1559, 0.1983, 0.3882], ["H", "8j", 0.1825, 0.3003, 0.1389], ["H", "8j", 0.1794, 0.1544, 0.8022], ["H", "8j", 0.2589, 0.3008, 0.7559], ["Cl", "4g", 0, 0.2944, 0], ["Cl", "4i", 0.0114, 0, 0.1807], ["Cl", "4i", 0.1337, 0, 0.5946], ["Cl", "4i", 0.2159, 0, 0.0225], ["Cl", "4i", 0.319, 0, 0.3763]], "relaxed_in": "r²SCAN+rVV10", "starting_structure": "a calculated one from the Materials Project"}, "values": {"sites": {"Ru": {"isomer_shift_mm_per_s": -0.45, "quadrupole_coupling_mm_per_s": -1.75, "Vzz_1e21_V_per_m2": -22.6, "asymmetry": 0.34, "Vzz_axis": "along b", "contact_hyperfine_field_T": null}}}, "ground_state": {"method": "r²SCAN+rVV10", "program": "dft", "energy_above_hull_meV_per_atom": 36, "magnetic_order": "antiferromagnetic"}, "notes_on_the_results": {"notes": ["At Ru the calculation gives a contact hyperfine field of size 19.9 T.", "By Löwdin's projections, Ru's d orbitals hold 6.65 electrons, and dxy + dx²−y² − (dxz + dyz)/2 − dz² is −0.67, with z along the axis of Vzz. These counts move charge from anions to cations, so they compare only between sites with like neighbours, and to about 0.03 electron. A positive imbalance makes Vzz more positive, but uneven p orbitals, which aren't counted, often outweigh it."]}, "run_times": {"this_property": ["r²SCAN+rVV10 single point with electric field gradients (106 atoms, 36 k-points, spin-polarised): 2.4 min on 16 vCPUs (AMD EPYC).", "r²SCAN+rVV10 single point (106 atoms, 36 k-points, spin-polarised): 3.3 min on 16 vCPUs (AMD EPYC).", "Together these used 91 vCPU-minutes."]}}